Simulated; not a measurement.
{"formula": "Ag2Au9Ga4", "space_group": "P-3m1", "property": "relaxed structure and formation energy", "method": {"name": "r²SCAN", "program": "dft", "known_error": "On alloys and other crystals with few anions or none in our tests, it missed measured formation enthalpies by 0.05 eV per atom and volumes by 1.5% on average. Its competing phases and elements may have used any of our builds. Put on one zero, their energies agreed within 0.13 meV per atom in nine of ten, but about one magnetic run in fifty ended in another state."}, "notes": ["A learned potential took the relaxation's first steps, and DFT finished it. No distortion of lower symmetry was looked for, except any that an order of spins or orbitals brings, so the crystal may be unstable against one.", "The values with spin–orbit coupling rest on a further run, with no atom moved. All the others leave it out.", "The hull is built from a list of measured and predicted phases of these elements, in the same method. Most of those were relaxed by a learned potential and then loosely by DFT, which in a few left the potential's cell as it was.", "In our tests the cohesive energies of 22 transition metals missed by 0.4 eV per atom on average, and a compound carries its elements' errors in proportion.", "The states at the Fermi level are averaged over about 0.1 eV.", "A label such as Au1 counts that element's sites, in the structure's order.", "The formation energy is relative to fcc Ag, fcc Au and α-Ga.", "Our list of phases has no other structure of this formula, so none was compared."], "structure": {"cell": {"a": 4.355, "c": 16.473}, "sites": [["Ag", "2d", "1/3", "2/3", 0.2674], ["Au", "1a", 0, 0, 0], ["Au", "2c", 0, 0, 0.1809], ["Au", "2c", 0, 0, 0.3522], ["Au", "2d", "1/3", "2/3", 0.0792], ["Au", "2d", "1/3", "2/3", 0.452], ["Ga", "2d", "1/3", "2/3", 0.611], ["Ga", "2d", "1/3", "2/3", 0.8675]], "relaxed_in": "r²SCAN", "before_relaxation": {"source": "a calculated one from the Alexandria database", "space_group": "P-3m1", "cell": {"a": 4.452, "c": 16.26}, "sites": [["Ag", "2d", "1/3", "2/3", 0.267], ["Au", "1a", 0, 0, 0], ["Au", "2c", 0, 0, 0.1801], ["Au", "2c", 0, 0, 0.3542], ["Au", "2d", "1/3", "2/3", 0.0781], ["Au", "2d", "1/3", "2/3", 0.4522], ["Ga", "2d", "1/3", "2/3", 0.6158], ["Ga", "2d", "1/3", "2/3", 0.8689]]}}, "values": {"formation_energy_eV_per_atom": -0.067, "energy_above_hull_meV_per_atom": 81, "cohesive_energy_eV_per_atom": 3.26, "band_gap_eV": 0.0, "states_at_fermi_level_per_eV_per_atom": 0.33, "unenhanced_sommerfeld_coefficient_mJ_per_K2_per_mol_of_atoms": 0.78, "density_g_per_cm3": 13.91, "volume_Å3_per_atom": 18.04, "magnetic_order": "none", "formation_energy_with_spin_orbit_eV_per_atom": -0.072, "band_gap_with_spin_orbit_eV": 0.0, "states_at_fermi_level_with_spin_orbit_per_eV_per_atom": 0.33, "dimensions_of_bonding": 3, "is_polar": false, "nearest_neighbours_Å": {"Au–Ga": 2.59, "Au–Au": 2.82, "Ag–Au": 2.88}, "neighbours": {"Ag": "8 Au at 2.88 to 3.10 Å and 6 Ga (3 at 3.22 and 3 at 3.36 Å)", "Au1": "8 Au (6 at 2.83 and 2 at 2.98 Å) and 6 Ga at 3.33 Å", "Au2": "3 Ga at 2.64 Å, 5 Au (1 at 2.82, 1 at 2.98 and 3 at 3.02 Å) and 3 Ag at 2.89 Å", "Au3": "3 Ga at 2.59 Å, 4 Au (1 at 2.82 and 3 at 3.00 Å) and 3 Ag at 2.88 Å", "Au4": "3 Ga at 2.66 Å, 6 Au (3 at 2.83 and 3 at 3.02 Å) and 1 Ag at 3.10 Å", "Au5": "4 Ga (1 at 2.62 and 3 at 2.72 Å), 6 Au (3 at 2.97 and 3 at 3.00 Å) and 1 Ag at 3.04 Å", "Ga1": "7 Au (3 at 2.59, 1 at 2.62 and 3 at 2.72 Å) and 3 Ag at 3.22 Å", "Ga2": "9 Au (3 at 2.64, 3 at 2.66 and 3 at 3.33 Å) and 3 Ag at 3.36 Å"}, "lowest_mixture_of_other_formulas": [{"formula": "Au3Ga2", "space_group": "Pnma", "share_of_atoms": 0.667, "formation_energy_eV_per_atom": -0.187, "structure_is_from": "Alexandria"}, {"formula": "Ag2Au3", "space_group": "P4/m", "share_of_atoms": 0.333, "formation_energy_eV_per_atom": -0.071, "structure_is_from": "OQMD"}], "energy_above_that_mixture_meV_per_atom": 81}, "notes_on_the_results": {"notes": ["No lower state came from starting with parallel spins."]}, "run_times": {"relaxation_and_ground_state": ["The learned potential PET-MAD, first guess at the structure, which DFT may not use (15 atoms): 12 s on 4 vCPUs (AMD EPYC).", "r²SCAN single point, 4 runs (15 atoms): from 19 s (144 k-points, light settings) to 42 s (144 k-points, spin-polarised, light settings) on 4 vCPUs (Intel Xeon), summing to 1.9 min.", "r²SCAN single point (15 atoms, 363 k-points): 5 s on 16 vCPUs (AMD EPYC).", "r²SCAN relaxation, 2 runs (15 atoms, 4 steps): 6 s (225 k-points) and 29 s (363 k-points) on 16 vCPUs.", "r²SCAN single point with band energies (15 atoms, 225 k-points, bands at 111 k-points): 8 s on 16 vCPUs (AMD EPYC).", "r²SCAN single point with density of states (15 atoms, 98 k-points, 784-point k-mesh for the density of states): 7 s on 16 vCPUs (AMD EPYC).", "r²SCAN+SOC single point with density of states (15 atoms, 98 k-points, 784-point k-mesh for the density of states): 67 s on 16 vCPUs (Intel Xeon).", "Together these used 41 vCPU-minutes."]}}